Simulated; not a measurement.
{"formula": "K2S3", "space_group": "Cmc2_1", "property": "large polarons", "method": {"name": "r²SCAN+rVV10, by Fröhlich's model and Feynman's solution of it, from the band masses, the Born charges and the vibrations at Γ, with the response to a field in r²SCAN", "program": "dft", "known_error": "In our tests on six simple semiconductors and halides, the electrons' coupling lay within 20% of the value that follows from measurements in five (listed by Devreese, arXiv:cond-mat/0004497) and was half of it in CuCl (whose measured phonon we took from memory), and holes, edges of d or f bands and compounds of Pb, Bi or Po weren't tested."}, "notes": ["Masses are in electron masses, at the polar phonons' energy from each band edge, and α is the Fröhlich coupling. The model leaves out short-range forces, which can trap a carrier whatever its α.", "Here k is in the reciprocal vectors of the cell that is given.", "The remaining notes are on the crystal's structure and ground state.", "The gap in r²SCAN+rVV10 is typically 20 to 30% too narrow, by our tests."], "caution": "The crystal's structure or ground state is in some doubt; see the notes after the results.", "structure": {"cell": {"a": 7.263, "b": 9.904, "c": 7.325}, "sites": [["K", "4a", 0, 0.077, 0], ["K", "4a", 0, 0.395, 0.2266], ["S", "4a", 0, 0.2956, 0.6811], ["S", "8b", 0.2298, 0.341, 0.8424]], "relaxed_in": "r²SCAN+rVV10", "starting_structure": "a measured one from the Crystallography Open Database"}, "values": {"electron_frohlich_coupling": 2.35, "electron_polaron_binding_meV": 56, "electron_polaron_mass_m_e": 1.1, "hole_frohlich_coupling": 4.6, "hole_polaron_binding_meV": 114, "hole_polaron_mass_m_e": 10, "mean_longitudinal_polar_phonon_meV": 23}, "ground_state": {"method": "r²SCAN+rVV10", "program": "dft", "energy_above_hull_meV_per_atom": 0, "magnetic_order": "none"}, "notes_on_the_results": {"notes": ["ε∞ is 3.87 and ε₀ is 6.58, and 1/ε∞ − 1/ε₀, as a mean over directions, is 0.108. The longitudinal polar modes that screen most lie between 15 and 56 meV. One mean stands for them only roughly.", "Electrons, at the zone-boundary point k = (0, 1, 0): the conductivity mass is 0.58, and α uses ⟨√m⟩² = 0.74. Summed over the polar modes, α is 2.35, and with a mean phonon of 23 meV the length √(ħ/2mω) is 14.9 Å. The polaron is bound by 56.3 meV, and its mass is 1.1. With the band's anisotropy, the coupling is taken to add to the polaron's mass as α = 2.97 would in a round band. By direction and band, the masses run from about 0.29 to 4.0 or more, so one mass stands for them only roughly.", "Holes, at a point near k = (0.67, 0, 0): the conductivity mass is 2.7, and α uses ⟨√m⟩² = 2.9. Summed over the polar modes, α is 4.60, and with a mean phonon of 23 meV the length √(ħ/2mω) is 7.5 Å. The polaron is bound by 114 meV, and its mass is 10. By direction and band, the masses run from about 1.9 to 7.0 or more, so one mass stands for them only roughly.", "The remaining notes are on the crystal's structure and ground state.", "Learned potentials relaxed some other structures of this formula and put them higher, and DFT didn't calculate them, so one may still be lower."]}, "run_times": {"this_property": ["r²SCAN+rVV10 finite-difference Γ-point phonons with their ground state (10 atoms, 60 k-points): 46 s on 16 vCPUs (AMD EPYC).", "r²SCAN DFPT permittivity and Born charges with their ground state (10 atoms, 60 k-points, further k-points of its own for the field's response): 18 s on 16 vCPUs (AMD EPYC).", "r²SCAN+rVV10 single point with band energies, 2 runs (10 atoms, 48 k-points): 9 s (bands at 56 k-points) and 10 s (bands at 98 k-points) on 16 vCPUs (AMD EPYC).", "Together these used 22 vCPU-minutes."]}}